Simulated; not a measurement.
{"formula": "MgAl5", "space_group": "P1", "property": "orbital make-up of the electronic states", "method": {"name": "r²SCAN, with Löwdin's projections of the states", "program": "our DFT code", "known_error": "In our tests on 61 crystals, our DFT code and VASP agreed within 0.05 eV on a centre and 1 point on a share nine times in ten, but another choice of orbitals often changes a share by 10 to 60% of itself, and typically moves a centre by 0.1 eV, or by 0.3 for an early metal's d and 0.7 for a metal's p."}, "notes": ["Our DFT code projects the states on free atoms' orbitals, made orthogonal by Löwdin's method, and our own script averages over energy, so counts and shares are approximate.", "A shell's centre is the mean energy of the middle 80% of its filled states, over all its element's atoms, and its marks are the means around their 10% and 90% points. Its count includes its share of the bonds, so a formally empty shell has one too.", "Energies are from the Fermi level, and states are counted down to −17 eV. A shell may have gaps between its marks, so its centre is a mean and needn't be a level. Weight in a distant band can pull a mark far out, and the centre too.", "Densities of states are of both spins, and are converged to about 5%, except beside narrow peaks and in dips. Those at the Fermi level are averaged over about 0.1 eV, so beside a steep edge they take in its tail."], "caution": "Some of these results are doubtful; see the notes after them.", "structure": {"cell": {"a": 2.88, "b": 5.514, "c": 6.827, "alpha": 104.85, "beta": 91.24, "gamma": 103.57}, "sites": [["Mg", "1a", 0, 0, 0], ["Al", "1a", 0.2811, 0.5518, 0.0589], ["Al", "1a", 0.3349, 0.6706, 0.6613], ["Al", "1a", 0.6115, 0.2322, 0.7188], ["Al", "1a", 0.6721, 0.3445, 0.3428], ["Al", "1a", 0.9407, 0.8965, 0.3935]], "relaxed_in": "r²SCAN", "starting_structure": "a calculated one from the Alexandria database"}, "values": {"filled_shells": {"Al 3p": {"electrons_per_atom": 2.2, "centre_eV": -4.2, "lower_mark_eV": -8.5, "upper_mark_eV": -0.8}}, "states_at_the_fermi_level_per_eV_per_atom": 0.38, "mean_states_per_eV_per_atom_in_ranges_from_the_fermi_level": {"−1.5 to 0 eV": 0.37, "−0.3 to 0 eV": 0.37, "0 to 0.3 eV": 0.4, "0 to 1.5 eV": 0.4}, "shares_at_the_fermi_level_percent": {"Al 3p": 60, "the rest": 40}, "states_at_the_fermi_level_per_eV_per_atom_of_its_element": {"Al 3p": 0.27}}, "ground_state": {"method": "r²SCAN", "program": "our DFT code", "energy_above_hull_meV_per_atom": 62, "magnetic_order": "none"}, "notes_on_the_results": {"notes": ["Within 1.5 eV of the Fermi level the density of states, per eV and atom and averaged over about 0.1 eV, is highest (0.41) at +1.25 eV. Within 1.5 eV of the Fermi level it is lowest (0.35) at the lower end of that range.", "The rest of the states lies in shells that aren't named, such as most elements' outer s, or in no orbital, as between the atoms. At the Fermi level it is so large that the named shells are a poor description. Most metals' empty p shells aren't projected on, so their neighbours' counts and shares take in part of that weight."]}, "run_times": {"this_property": ["Our DFT code, r²SCAN single point with density of states (6 atoms, 546 k-points, 2,990-point k-mesh for the density of states): 20 s on 16 vCPUs (AMD EPYC)."]}}